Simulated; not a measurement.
{"formula": "CsAuI2Cl2", "space_group": "P2_1/c", "property": "Mössbauer parameters", "of": {"nucleus": "197Au"}, "method": {"name": "r²SCAN+rVV10", "program": "dft", "known_error": "Those of linear gold(I) were 11 to 38% too small, and those of square-planar gold(III) up to 1.9 mm/s off, most of all where the measured one is near zero."}, "notes": ["Spin–orbit coupling is left out, which can move the gradients at and beside Au and I. In our tests it moved some heavy elements' by next to nothing, and Bi's in Bi₂Se₃ by over half.", "The remaining notes are on the crystal's structure and ground state.", "In our tests on compounds of Rh, Ir, Pd, Pt or Au with oxygen or a halogen, the gap in r²SCAN+rVV10 was typically 30 to 50% narrower than HSE06's, which may itself be too wide."], "structure": {"cell": {"a": 8.336, "b": 6.884, "c": 10.825, "beta": 128.24}, "sites": [["Cs", "2a", 0, 0, 0], ["Au", "2d", 0.5, 0, 0.5], ["I", "4e", 0.1252, -0.0012, 0.4108], ["Cl", "4e", 0.4208, 0.7519, 0.8293]], "relaxed_in": "r²SCAN+rVV10", "starting_structure": "a calculated one, made by putting other elements into a structure from the Materials Project or the Crystallography Open Database and relaxing it with the learned potential PET-OMat"}, "values": {"sites": {"Au": {"isomer_shift_mm_per_s": null, "quadrupole_splitting_mm_per_s": 1.11, "Vzz_1e21_V_per_m2": 10.1, "asymmetry": 0.49, "Vzz_axis": "at 90° to its shortest bond (to Cl)"}}}, "ground_state": {"method": "r²SCAN+rVV10", "program": "dft", "energy_above_hull_meV_per_atom": 79, "magnetic_order": "none"}, "notes_on_the_results": {"notes": ["The parameters are for atoms at rest. Velocities are for the γ ray of 77.3 keV. The splitting has the sign of eQVzz, for the ground level's tabulated quadrupole moment Q of +547 mb (Stone, IAEA, INDC(NDS)-0833, 2021).", "At Au the isomer shift comes out as +0.92 mm/s.", "By Löwdin's projections in the DFT code, Au's d orbitals hold 9.38 electrons, and dxy + dx²−y² − (dxz + dyz)/2 − dz² is −0.47, with z along the axis of Vzz. These counts move charge from anions to cations, so they compare only between sites with like neighbours, and to about 0.03 electron. A positive imbalance makes Vzz more positive, but uneven p orbitals, which aren't counted, often outweigh it.", "The isomer shift is against a source in Pt, from the density at the nucleus by a straight line that is fitted to the measured shifts of 12 sites. It misses those by nearly a fifth of their range, so the shift isn't given as a value."]}, "run_times": {"this_property": ["r²SCAN+rVV10 single point with electric field gradients (12 atoms, 90 k-points): 57 s on 4 vCPUs (Intel Xeon).", "r²SCAN+rVV10 single point (12 atoms, 90 k-points): 16 s on 16 vCPUs (Intel Xeon).", "Together these used 8.1 vCPU-minutes."]}}